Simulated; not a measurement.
{"material": "amorphous SiO₂/largely crystalline HfO₂ with an oxide layer of W, at 10.9×10¹⁴ cations/cm²", "family": "thinner and thicker dipole layers between amorphous silica and largely crystalline hafnia", "design": {"dopant": "W", "codopant": null, "share": 50, "cations": 12}, "added_cations_1e14_per_cm2": {"W": 10.88}, "method": "Learned potentials made this structure. NEP89 quenched the two films, and PET-MAD relaxed them, and then, with every mass set to 25 u, melted the middle of the stack at 5000 K, held it at 3200 K for 4.5 ps, cooled it to 1400 K in 9 ps and then to 100 K, and relaxed it. r²SCAN at 500 eV (PAW, Γ point, dipole correction) then relaxed it for up to 12 steps, towards 0.12 eV/Å. Atoms tagged 0 stayed where the potentials put them, and those tagged 2 moved as one body. The undoped stacks' and crystalline oxides' values were calculated beforehand in the DFT code, with the same PAW files. A threshold shift is the vacuum step of a blank, which is the same stack with a layer of HfO₂, less this stack's. Each film's order is measured by the strongest Bragg peak of its outermost 12 cations, which is 1 in a perfect crystal. With only that many atoms, even a glass has a sizeable peak by chance. They are mostly atoms that are held during the melt, so either film can be less ordered nearer the layer. A cell counts only if a chain of bonds to oxygen joins the silica to the hafnia. By our own rule, a bond is within 1.25 times the sum of two covalent radii, or 3.1 Å for Ag, Cd, Hg, Tl, Pb, Bi and Po. This test wasn't applied to the blank's cells, or to those of the check against measurements. The blank's layer has as many cations as this one. What HSE06 adds to the blank is taken from a blank with eight.", "check_against_measurements": "At this dose the method failed its check. With La, Al and Y, mean shifts from the blank were 0.37 V off, where predicting no shift gives 0.29, though the three came out in the measured order. From the stack with no layer, which wasn't the check's zero, they were 0.20 V off. The measured values were interpolated or scaled from other doses, and the other elements and quantities are unchecked at this one. No measured shift was compared for W.", "limits": "There is no silicon channel, gate metal or fixed charge, and the layer was put at the interface by hand. The potentials have no explicit long-range electrostatics. PET-MAD's energies favour large dipoles more than r²SCAN's do, so it probably exaggerates differences between layers. The slab's free faces can set its gap. The melt's height is fixed by an assumed volume for each oxide, which the added thickness mostly repeats.", "zero_of_the_shifts": "The blank only adds HfO₂ to HfO₂, which should shift nothing, yet its vacuum step lies 0.41 ± 0.05 V from that of the stack with no layer, for an unknown cause. So the zero of these shifts is unsure by about that much, and those from the blank were mostly more negative than the measured ones. This layer's mean shift is negative from the blank and positive from the stack with no layer, so the calculation doesn't show which way it moves a threshold.", "threshold_shift_of_all_cells_V": {"mean": -0.392, "standard_error": 0.086, "cells": 108, "mean_from_the_stack_with_no_layer": 0.01}, "left_out_of_the_mean_because": "the gap was under 0.2 eV", "r2SCAN": {"vacuum_step_hafnia_less_silica_eV": -3.717, "slab_gap_eV": 0.036, "highest_filled_state_shares": {"O": 0.94, "Si": 0.05, "Hf": 0.0, "W": 0.0}, "lowest_empty_state_shares": {"O": 0.37, "Si": 0.0, "Hf": 0.05, "W": 0.58}, "threshold_shift_V": 1.771, "largest_force_left_eV_per_angstrom": 0.051, "dopants": {"W": {"effective_coordination_number": 4.51, "oxygen_bond_angstrom": 1.835, "share_of_its_oxygens_on_Si": 0.04, "share_of_its_oxygens_on_Hf": 0.52}}, "strongest_Bragg_peak_of_the_outermost": {"Hf": 1.0, "Si": 0.57}, "fewest_bonds_to_cut_to_part_the_films": 3, "Si_O_Si_bridges": 46, "oxygens_on_one_Si": 4, "O_O_bonds": 0}, "structure_from_the_learned_potentials": {"cell_angstrom": [10.5, 10.5, 33.0], "elements": "O O O O O Si O Si O O O O Si O Si O Si O Si O O O O Si O Si Si Si O Si O O O Si O Si Si O Si Si O O Si O O Si O Si O O O O O O O Si Si O O O O Si O O O O O O Si O O Si O O O O Hf O Hf Hf Hf Hf O O O O O O O Hf O O O O O O Hf O Hf Hf O O O O O O Hf O O O O Hf O Hf O O O Hf O Hf O O O O Hf O O O O O Hf Hf Hf O O Hf Hf O O Hf O Hf Hf Hf O O O O W O O W O O O O W O O O W O O O W W O O W O O O O O O W O W O O W O O O O W O O O W O O", "tags": "111010001010100110011111111010010001111111010010001100111010000001000010112111222221212221211121221211112122112121212222221122122212111112112112111111111111111111111111111111111111111111111111", "positions_angstrom": [[4.091, 1.889, 10.313], [2.686, 7.548, 9.847], [5.531, 6.04, 11.725], [7.817, 4.798, 8.138], [10.263, 3.608, 12.286], [1.522, 1.25, 6.387], [5.402, 3.393, 7.881], [4.64, 0.647, 6.518], [5.33, 8.987, 13.466], [2.52, 8.545, 5.567], [4.11, 4.708, 9.908], [1.077, 5.396, 6.868], [4.417, 0.459, 9.616], [9.558, 6.74, 8.099], [8.636, 4.002, 6.982], [9.387, 0.979, 9.304], [2.55, 7.553, 11.439], [3.071, 0.876, 6.273], [10.462, 2.067, 8.74], [3.282, 8.829, 12.082], [0.983, 7.836, 11.671], [7.527, 6.63, 9.995], [4.185, 0.856, 12.711], [9.463, 4.908, 11.813], [8.513, 9.769, 11.25], [0.247, 7.451, 13.033], [4.566, 9.804, 12.28], [1.106, 8.886, 6.284], [7.86, 5.05, 12.119], [4.436, 5.568, 5.886], [0.708, 10.421, 5.824], [0.672, 2.815, 9.979], [4.964, 9.688, 5.884], [10.241, 6.297, 6.68], [1.336, 2.779, 5.781], [8.339, 9.074, 12.68], [4.242, 5.084, 11.471], [10.262, 1.068, 11.76], [3.685, 2.177, 11.873], [8.872, 0.84, 10.875], [3.019, 6.067, 11.931], [9.612, 5.166, 10.206], [2.011, 4.146, 6.414], [7.704, 1.853, 11.186], [1.316, 8.785, 7.911], [4.153, 4.334, 8.366], [2.095, 2.309, 12.11], [5.995, 3.208, 6.357], [0.04, 7.7, 5.902], [4.352, 5.691, 7.507], [10.043, 6.052, 12.791], [5.608, 0.942, 15.045], [7.597, 3.036, 6.251], [9.241, 5.176, 6.012], [2.97, 10.211, 9.458], [0.599, 2.424, 11.556], [7.092, 6.387, 11.554], [9.753, 3.099, 7.723], [7.464, 7.709, 12.445], [5.626, 4.54, 5.492], [3.855, 8.33, 7.806], [4.02, 8.399, 6.176], [4.667, 7.1, 5.44], [5.421, 1.825, 5.752], [1.115, 1.322, 7.932], [5.204, 10.036, 10.751], [2.792, 3.655, 7.767], [5.012, 0.698, 8.102], [2.661, 8.774, 8.828], [3.067, 4.83, 5.372], [4.29, 3.656, 12.257], [8.626, 5.834, 9.068], [7.413, 5.572, 21.953], [1.984, 3.0, 23.355], [2.176, 2.059, 27.627], [8.993, 10.38, 16.721], [3.914, 9.526, 23.522], [5.838, 7.462, 20.5], [7.426, 8.457, 27.2], [2.174, 5.87, 26.105], [0.426, 8.458, 27.202], [0.426, 3.206, 27.202], [7.426, 6.984, 25.812], [8.402, 10.481, 19.31], [0.425, 9.708, 25.618], [10.187, 8.492, 22.224], [0.426, 1.735, 25.812], [5.677, 7.312, 27.626], [0.426, 4.458, 25.619], [0.584, 6.626, 18.984], [9.174, 9.751, 27.573], [7.655, 7.956, 22.619], [5.624, 5.587, 23.921], [10.396, 3.419, 21.479], [9.175, 2.059, 27.626], [7.199, 3.138, 21.565], [3.926, 8.456, 27.203], [7.425, 1.734, 25.812], [5.467, 7.823, 15.128], [5.675, 5.87, 26.104], [3.516, 8.627, 15.651], [9.138, 3.104, 23.748], [3.909, 7.983, 22.145], [3.774, 0.345, 21.888], [2.175, 7.31, 27.628], [9.151, 5.675, 23.917], [5.674, 0.621, 26.101], [9.175, 7.31, 27.627], [5.582, 0.457, 23.887], [5.622, 8.462, 23.837], [3.923, 4.456, 25.621], [0.436, 9.798, 23.444], [7.425, 9.707, 25.616], [9.25, 6.788, 22.141], [3.924, 9.706, 25.619], [5.781, 3.062, 23.726], [2.173, 9.752, 27.576], [2.175, 0.621, 26.103], [0.426, 6.984, 25.813], [9.176, 0.622, 26.101], [5.675, 2.061, 27.627], [5.675, 4.502, 27.578], [9.135, 0.076, 23.942], [9.037, 3.349, 19.224], [7.425, 3.206, 27.202], [3.926, 1.734, 25.813], [9.923, 5.788, 17.432], [3.925, 6.983, 25.816], [7.423, 4.457, 25.619], [2.172, 4.501, 27.579], [4.02, 4.206, 23.524], [9.176, 5.871, 26.103], [5.789, 7.028, 22.421], [2.008, 8.265, 23.479], [10.499, 8.654, 18.714], [5.776, 1.724, 22.055], [0.254, 4.167, 23.539], [9.175, 4.5, 27.575], [2.289, 0.389, 23.966], [7.306, 9.743, 23.44], [5.676, 9.752, 27.575], [7.471, 4.136, 23.507], [7.781, 4.566, 20.183], [3.926, 3.206, 27.203], [0.139, 3.049, 17.04], [3.647, 0.63, 16.621], [0.637, 5.847, 22.357], [6.677, 6.016, 14.967], [10.35, 4.542, 16.225], [7.818, 10.224, 13.773], [2.388, 5.609, 23.973], [7.265, 0.428, 15.392], [5.615, 3.464, 14.949], [1.042, 4.558, 19.222], [6.44, 5.422, 19.082], [6.912, 0.087, 21.69], [6.264, 7.256, 18.713], [7.341, 4.256, 17.003], [1.802, 0.208, 14.473], [1.429, 7.231, 14.13], [7.178, 4.304, 15.319], [9.344, 6.042, 20.23], [6.706, 0.939, 17.425], [2.905, 2.856, 15.156], [2.295, 6.968, 15.757], [6.616, 0.33, 19.072], [7.873, 7.703, 18.353], [3.808, 5.575, 21.974], [2.404, 1.601, 22.103], [6.705, 9.147, 15.902], [2.014, 2.308, 20.496], [1.382, 5.168, 15.576], [1.046, 0.302, 17.254], [9.086, 4.44, 14.897], [5.679, 1.594, 19.936], [2.25, 10.092, 15.979], [2.071, 6.634, 17.583], [4.327, 2.325, 15.931], [5.284, 7.239, 17.222], [0.855, 0.626, 21.973], [10.004, 10.301, 18.171], [0.044, 1.239, 19.286], [1.214, 8.532, 16.216], [4.007, 2.8, 22.033], [7.868, 2.134, 15.282], [2.387, 6.775, 22.318], [1.824, 7.075, 20.604], [5.707, 9.337, 18.905], [9.695, 8.59, 13.441], [0.253, 3.05, 19.785], [3.853, 6.321, 15.191], [4.451, 3.146, 17.426]]}, "structure_after_r2SCAN": {"cell_angstrom": [10.5, 10.5, 33.0], "elements": "O O O O O Si O Si O O O O Si O Si O Si O Si O O O O Si O Si Si Si O Si O O O Si O Si Si O Si Si O O Si O O Si O Si O O O O O O O Si Si O O O O Si O O O O O O Si O O Si O O O O Hf O Hf Hf Hf Hf O O O O O O O Hf O O O O O O Hf O Hf Hf O O O O O O Hf O O O O Hf O Hf O O O Hf O Hf O O O O Hf O O O O O Hf Hf Hf O O Hf Hf O O Hf O Hf Hf Hf O O O O W O O W O O O O W O O O W O O O W W O O W O O O O O O W O W O O W O O O O W O O O W O O", "tags": "111010001010100110011111111010010001111111010010001100111010000001000010112111222221212221211121221211112122112121212222221122122212111112112112111111111111111111111111111111111111111111111111", "positions_angstrom": [[4.024, 1.931, 10.26], [2.703, 7.552, 9.852], [5.529, 6.058, 11.738], [7.817, 4.798, 8.138], [10.222, 3.634, 12.318], [1.522, 1.25, 6.387], [5.402, 3.393, 7.881], [4.64, 0.647, 6.518], [5.396, 9.183, 13.411], [2.52, 8.545, 5.567], [4.098, 4.744, 9.904], [1.077, 5.396, 6.868], [4.386, 0.497, 9.585], [9.558, 6.74, 8.099], [8.636, 4.002, 6.982], [9.377, 1.0, 9.299], [2.573, 7.578, 11.435], [3.071, 0.876, 6.273], [10.462, 2.067, 8.74], [3.345, 8.818, 12.099], [1.017, 7.94, 11.67], [7.53, 6.633, 10.01], [4.089, 0.908, 12.657], [9.462, 4.947, 11.832], [8.499, 9.809, 11.178], [0.233, 7.538, 12.989], [4.554, 9.894, 12.217], [1.106, 8.886, 6.284], [7.874, 5.146, 12.228], [4.436, 5.568, 5.886], [0.708, 10.421, 5.824], [0.635, 2.845, 9.982], [4.964, 9.688, 5.884], [10.241, 6.297, 6.68], [1.336, 2.779, 5.781], [8.316, 9.152, 12.608], [4.233, 5.115, 11.46], [10.235, 1.093, 11.752], [3.625, 2.235, 11.811], [8.833, 0.905, 10.852], [3.009, 6.091, 11.949], [9.588, 5.178, 10.231], [2.011, 4.146, 6.414], [7.702, 1.921, 11.212], [1.316, 8.785, 7.911], [4.153, 4.334, 8.366], [2.054, 2.392, 12.091], [5.995, 3.208, 6.357], [0.04, 7.7, 5.902], [4.352, 5.691, 7.507], [10.115, 6.103, 12.76], [5.609, 1.237, 14.791], [7.597, 3.036, 6.251], [9.241, 5.176, 6.012], [2.958, 10.209, 9.473], [0.55, 2.46, 11.554], [7.081, 6.436, 11.562], [9.753, 3.099, 7.723], [7.417, 7.794, 12.42], [5.626, 4.54, 5.492], [3.855, 8.33, 7.806], [4.02, 8.399, 6.176], [4.667, 7.1, 5.44], [5.421, 1.825, 5.752], [1.115, 1.322, 7.932], [5.208, 10.11, 10.719], [2.792, 3.655, 7.767], [5.012, 0.698, 8.102], [2.661, 8.774, 8.828], [3.067, 4.83, 5.372], [4.28, 3.681, 12.228], [8.626, 5.834, 9.068], [7.328, 6.105, 21.862], [1.912, 3.535, 23.244], [2.076, 2.579, 27.525], [8.906, 10.845, 16.6], [3.823, 10.063, 23.418], [5.712, 7.919, 20.396], [7.326, 8.977, 27.098], [2.074, 6.391, 26.002], [0.325, 8.978, 27.1], [0.326, 3.726, 27.1], [7.326, 7.504, 25.71], [8.244, 10.994, 19.131], [0.325, 10.228, 25.516], [10.089, 9.029, 22.152], [0.326, 2.255, 25.71], [5.576, 7.832, 27.524], [0.326, 4.978, 25.517], [0.542, 7.13, 18.875], [9.073, 10.271, 27.471], [7.554, 8.5, 22.494], [5.523, 6.12, 23.824], [10.344, 3.904, 21.363], [9.074, 2.579, 27.524], [7.119, 3.674, 21.481], [3.826, 8.977, 27.101], [7.324, 2.254, 25.71], [5.513, 8.103, 15.065], [5.574, 6.39, 26.002], [3.469, 8.939, 15.512], [9.032, 3.64, 23.654], [3.831, 8.501, 22.078], [3.646, 0.852, 21.763], [2.075, 7.83, 27.526], [9.05, 6.205, 23.818], [5.574, 1.141, 25.999], [9.075, 7.83, 27.525], [5.47, 0.991, 23.793], [5.539, 9.002, 23.747], [3.823, 4.976, 25.519], [0.334, 10.351, 23.338], [7.325, 10.228, 25.514], [9.153, 7.328, 22.041], [3.823, 10.227, 25.517], [5.682, 3.597, 23.623], [2.073, 10.272, 27.474], [2.074, 1.142, 26.0], [0.325, 7.505, 25.711], [9.075, 1.142, 25.999], [5.575, 2.581, 27.525], [5.574, 5.022, 27.476], [9.042, 0.604, 23.87], [8.93, 3.802, 19.167], [7.325, 3.726, 27.1], [3.825, 2.254, 25.711], [9.905, 6.218, 17.336], [3.825, 7.503, 25.714], [7.323, 4.978, 25.517], [2.072, 5.021, 27.477], [3.913, 4.72, 23.407], [9.075, 6.391, 26.001], [5.707, 7.561, 22.329], [1.912, 8.807, 23.382], [10.405, 9.143, 18.629], [5.718, 2.262, 21.914], [0.156, 4.674, 23.4], [9.074, 5.02, 27.473], [2.201, 0.914, 23.877], [7.213, 10.27, 23.35], [5.576, 10.272, 27.473], [7.367, 4.673, 23.405], [7.744, 5.094, 20.096], [3.825, 3.726, 27.101], [0.208, 3.463, 17.312], [3.611, 0.948, 16.368], [0.538, 6.383, 22.274], [6.737, 6.299, 14.917], [10.405, 4.863, 16.292], [7.856, 10.384, 13.67], [2.29, 6.138, 23.882], [7.254, 0.727, 15.185], [5.639, 3.792, 14.779], [0.954, 5.107, 19.251], [6.429, 5.898, 18.951], [6.868, 0.655, 21.65], [6.193, 7.736, 18.623], [7.283, 4.483, 16.874], [1.658, 0.444, 14.305], [1.39, 7.39, 14.142], [7.228, 4.563, 15.185], [9.264, 6.573, 20.144], [6.541, 1.42, 17.177], [2.908, 3.144, 14.839], [2.323, 7.297, 15.723], [6.494, 0.836, 18.832], [7.797, 8.203, 18.267], [3.687, 6.093, 21.868], [2.307, 2.131, 21.958], [6.67, 9.506, 15.845], [1.962, 2.78, 20.33], [1.456, 5.412, 15.67], [0.989, 0.677, 17.096], [9.195, 4.69, 14.948], [5.622, 2.077, 19.806], [2.188, 10.416, 15.813], [2.082, 7.029, 17.569], [4.31, 2.648, 15.662], [5.196, 7.663, 17.156], [0.731, 1.198, 21.892], [9.948, 10.787, 18.041], [-0.039, 1.65, 19.211], [1.192, 8.849, 16.148], [3.927, 3.32, 21.916], [7.875, 2.436, 15.058], [2.289, 7.311, 22.226], [1.732, 7.641, 20.529], [5.622, 9.806, 18.773], [9.649, 8.643, 13.399], [0.178, 3.53, 19.635], [3.877, 6.63, 15.168], [4.298, 3.474, 17.158]]}, "notes_on_the_results": {"note": "This is one small cell. Its step scatters from cell to cell by 0.6 to 1.2 V, depending on the layer, so only the mean of many is a prediction. A state's shares are as the DFT code divides it among the atoms, and another division would give other shares. In 25 of the 108 cells in the mean, cutting 3 bonds or fewer would part the two films. The other 83 have a mean shift of −0.36 ± 0.10 V."}, "run_times": ["melt and quench of 2 cells with the learned potential PET-MAD, 64 runs (192 atoms): 2,823 to 6,207 s each on 4 vCPUs (AMD EPYC, Intel Xeon).", "r²SCAN relaxation, 128 runs (192 atoms): 179 to 1,510 s each on 16 vCPUs (AMD EPYC, Intel Xeon).", "HSE06 single point, 4 runs (192 atoms): 663 to 1,367 s each on 16 vCPUs (AMD EPYC, Intel Xeon)."]}